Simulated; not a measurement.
{"formula": "Ag2HgSiSeS3", "space_group": "Cm", "property": "Seebeck coefficient against doping and temperature", "of": {"carriers": "holes"}, "method": {"name": "Boltzmann equation at a constant relaxation time, on HSE06's bands with spin–orbit coupling, as our own script fitted them to its levels and r²SCAN's", "program": "The DFT code and BoltzTraP2 26.3.1", "known_error": "In our tests on 16 doped crystals with gaps under 1 eV in r²SCAN, it missed 66 measured coefficients by 20 μV/K in the median, and nine in ten by under 70."}, "notes": ["BoltzTraP2 interpolated the bands from 410 k-points that symmetry leaves distinct, and misses further points near the edges by about 1 meV.", "Each mass is that of one parabolic band with as many holes and the same conductivity or Seebeck coefficient.", "The values without an axis are for grains of all orientations side by side. In so low a symmetry the axes are the conductivity's principal ones, which are found anew at each doping and temperature.", "While one sign of carrier conducts, the coefficient depends on how the relaxation time changes with energy, and not on its length. The second set of values has scattering in proportion to the density of states, which in doped crystals missed measurements by more, nearly always falling short, and sometimes had the wrong sign.", "The highest power factor is sought among the dopings of 10¹⁷ to 10²¹ per cm³ that give the coefficient the carriers' own sign, and leave the Fermi level within 0.5 eV of the gap.", "Doping only moves the Fermi level in the static crystal's bands, which is crude at 10²¹ per cm³. Phonon drag and polarons are left out, and whether the crystal can be so doped or so heated isn't calculated.", "The remaining notes are on the crystal's structure and ground state.", "r²SCAN puts Cu's and Ag's filled d levels too high, so such a compound's gap is typically 0.6 to 1.1 eV too narrow, and can close."], "caution": "Some of these results are doubtful; see the notes after them.", "values": {"net_doping_per_cm3": [1e+18, 1e+19, 1e+20, 1e+21], "seebeck_coefficient_microvolt_per_K": {"300 K": [576, 378, 188, 49], "600 K": [658, 459, 264, 100], "900 K": [709, 512, 316, 138]}, "seebeck_coefficient_with_scattering_by_density_of_states_microvolt_per_K": {"300 K": [514, 320, 151, 5], "600 K": [607, 409, 216, 37], "900 K": [611, 453, 257, 71]}, "seebeck_coefficient_by_axis_microvolt_per_K": {"best conducting": {"300 K": [580, 383, 193, 50], "600 K": [659, 461, 265, 92], "900 K": [703, 506, 309, 123]}, "second": {"300 K": [568, 371, 180, 33], "600 K": [643, 445, 249, 90], "900 K": [698, 502, 307, 139]}, "third": {"300 K": [566, 369, 187, 97], "600 K": [703, 506, 316, 174], "900 K": [783, 591, 396, 217]}}, "conductivity_over_relaxation_time_1e18_per_ohm_m_s": {"300 K": [0.029, 0.29, 2.8, 23], "600 K": [0.026, 0.26, 2.5, 21], "900 K": [0.022, 0.22, 2.2, 18]}, "conductivity_over_relaxation_time_by_axis_1e18_per_ohm_m_s": {"best conducting": {"300 K": [0.054, 0.54, 5.4, 47], "600 K": [0.05, 0.5, 4.9, 41], "900 K": [0.042, 0.42, 4.2, 34]}, "second": {"300 K": [0.027, 0.27, 2.6, 17], "600 K": [0.022, 0.22, 2.1, 15], "900 K": [0.018, 0.18, 1.7, 14]}, "third": {"300 K": [0.0049, 0.049, 0.46, 5.1], "600 K": [0.005, 0.05, 0.5, 6.0], "900 K": [0.0058, 0.058, 0.58, 6.6]}}, "undoped_seebeck_coefficient_microvolt_per_K": {"900 K": -508}, "undoped_seebeck_coefficient_with_scattering_by_density_of_states_microvolt_per_K": {"900 K": -736}, "undoped_seebeck_coefficient_by_axis_microvolt_per_K": {"best conducting": {"900 K": -320}, "second": {"900 K": -600}, "third": {"900 K": -683}}, "undoped_conductivity_over_relaxation_time_1e18_per_ohm_m_s": {"900 K": 0.0018}, "undoped_conductivity_over_relaxation_time_by_axis_1e18_per_ohm_m_s": {"best conducting": {"900 K": 0.0022}, "second": {"900 K": 0.0021}, "third": {"900 K": 0.0012}}, "undoped_carriers_of_each_sign_per_cm3": {"900 K": 1.3e+16}, "fermi_level_below_the_valence_band_top_eV": {"300 K": [-0.1, -0.04, 0.03, 0.19], "600 K": [-0.27, -0.15, -0.02, 0.17], "900 K": [-0.46, -0.28, -0.09, 0.13]}, "conductivity_mass_in_electron_masses": {"300 K": [0.99, 0.99, 1.0, 1.2], "600 K": [1.1, 1.1, 1.1, 1.4], "900 K": [1.3, 1.3, 1.3, 1.5]}, "seebeck_mass_in_electron_masses": {"300 K": [1.9, 1.9, 1.9, 1.7], "600 K": [1.8, 1.8, 1.8, 1.8], "900 K": [1.8, 1.8, 1.8, 1.8]}, "highest_power_factor_over_relaxation_time_1e10_W_per_m_K2_s": {"300 K": 10, "600 K": 23, "900 K": 36}, "doping_at_that_power_factor_per_cm3": {"300 K": 2e+20, "600 K": 4e+20, "900 K": 7e+20}, "seebeck_coefficient_at_that_power_factor_microvolt_per_K": {"300 K": 156, "600 K": 156, "900 K": 162}, "gap_of_these_bands_eV": 1.33}, "structure": {"cell": {"a": 8.042, "b": 7.894, "c": 7.048, "beta": 124.17}, "sites": [["Ag", "4b", 0, 0.2235, 0], ["Hg", "2a", 0.4658, 0, 0.4936], ["Si", "2a", 0.9671, 0, 0.4786], ["Se", "2a", 0.3106, 0, 0.7364], ["S", "2a", 0.8572, 0, 0.6923], ["S", "4b", 0.3718, 0.2835, 0.2588]], "relaxed_in": "r²SCAN", "starting_structure": "a calculated one from the Open Quantum Materials Database"}, "ground_state": {"method": "r²SCAN", "program": "dft", "energy_above_hull_meV_per_atom": 29, "magnetic_order": "none"}, "notes_on_the_results": {"notes": ["The bands are r²SCAN's, corrected by a fit to HSE06's own levels at 42 k-points. Near the edges the fit misses a point that is left out of it by about 2 meV, on average.", "The bands have a gap of 1.33 eV, against a gap of 0.68 eV in r²SCAN with spin–orbit coupling.", "Within 0.3 eV of their top, the valence bands have maxima at a point near k = (0.89, 0, −0.25) (2 valleys, in one spin–orbit branch), at the zone-boundary point k = (1, 0, −0.5) (one valley, in one spin–orbit branch, 0.02 eV lower) and at Γ (one valley, 0.27 eV lower). Here k is in the reciprocal axes of the conventional cell. Valleys with a barrier of under 15 meV between them count as one. Where the coupling parts the spins, a valley that is named for a point may lie beside it.", "At 900 K and light doping, the undoped crystal's own electrons and holes shrink the second set's values, which then hang on the gap.", "The undoped values hang on the gap, and the coefficient above all on the assumption that electrons and holes have the same relaxation time. At 900 K they hold only for a perfect crystal, since a real one's defects can outnumber so few carriers. At 300 and 600 K the gap is too wide for the sums to give them."]}, "run_times": {"this_property": ["r²SCAN+SOC single point with band energies, 8 runs (8 atoms, 100 k-points): from 16 s (bands at 5 k-points) to 53 s (bands at 150 k-points) on 16 vCPUs (AMD EPYC), summing to 4.1 min.", "Gaussian-process model of a hybrid's correction to the bands, 3 runs: 2 to 4 s each on 4 vCPUs (Intel Xeon), summing to 9 s.", "HSE06+SOC single point with band energies, 2 runs (8 atoms, 3×3×3 k-mesh, light settings): 2.5 min (bands at 14 k-points) and 2.9 min (bands at 18 k-points) on 16 vCPUs (AMD EPYC).", "BoltzTraP2, band interpolation and Boltzmann transport (8 atoms, 10 bands, 410 irreducible k-points): 32 s on 4 vCPUs (Intel Xeon).", "BoltzTraP2, band interpolation and search for valleys (8 atoms, 10 bands, 410 irreducible k-points): 26 s on 4 vCPUs (Intel Xeon).", "Together these used 2.6 vCPU-hours."]}}